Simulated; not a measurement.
{"property": "capture of carriers at a defect's level", "host": "β-Si₃N₄", "formula": "Si3N4", "space_group": "P6_3/m", "defect": "C on a site of N next to Hf on a site of Si", "symbol": "C_N–Hf_Si", "level": "(+1/0)", "lies_on": "site 2 of N's 2 kinds (3 Si at a mean 1.74 Å in the crystal)", "method": "Every value is calculated by DFT, and not measured, in our plane-wave PAW DFT code. Each is under its method's name: the screened hybrid HSE06; DD-r²SCAN, which is r²SCAN with a share of 1/ε∞ = 0.248 of unscreened exact exchange; the middle-range hybrid HISS; or plain r²SCAN, whose gap is too narrow. The cell has 168 sites, on r²SCAN's lattice, with one mean-value k-point and smooth cutoffs centred on 480 eV (HSE06 and HISS) and 510 eV (DD-r²SCAN and r²SCAN). Each charge's start came from a search of many sites, shapes and spins in r²SCAN and HSE06, on an earlier build. HSE06 relaxed those starts. To find two states that a downhill path joins, one charge's structure is then given the other charge and relaxed. Each method relaxed both states at those spins, and followed each along the line through the minima, with closed shells kept unpolarised. Lower electronic states were searched for at both minima's structures, and not at the other points. The points take a looser SCF tolerance than the default, which moved a test's energy by under 0.2 meV. Where the carrier leaves its orbital on the defect, the difference of the two curves is extended as a straight line. Levels have Kumagai and Oba's correction (Phys. Rev. B 89, 195205), and count from that method's own band edges. The ions beyond the cell are added, as a second vibration that a point charge displaces, to the relaxation energies, Huang–Rhys factors, light, barriers and cross-sections. Cross-sections follow Alkauskas, Yan and Van de Walle (Phys. Rev. B 90, 075202), on each method's anharmonic curves. All take HSE06's electron–phonon coupling with the bands within 26 meV of the edge, uncorrected for the cell's charge, and a point charge's Sommerfeld factor at HSE06's harmonic mean mass. That analysis is by our own code. There is no spin–orbit coupling, dispersion term, vibrational entropy or narrowing of the gap by vibrations.", "lab_check": {"result": "This kind missed most of the marks that were set before it was compared with measurements. Only its levels passed. The figures are HSE06's, mostly for Si, Ge and GaN, and no gate oxide or silicon nitride was checked.", "levels": "Passed in HSE06 and DD-r²SCAN, and missed in the other two. 55 of 57 were found, and missed by 0.13 eV on average (10% of the gap), and by up to 0.67. DD-r²SCAN's missed by 0.13, HISS's by 0.18 and r²SCAN's by 0.28. Differences within a host missed by 0.14 eV, which is 90% of their mean size, though those over 0.2 eV had the right sign in 93% of pairs. The only three in oxides (Ga₂O₃ and ZnO) were all about 0.4 eV too shallow (34 to 71% of their depth). HSE06's gaps of GaN and AlN are 8% too narrow, and the other hybrids' 5 to 16% too wide. Oxides' gaps may be further off.", "relaxation_energies": "Missed. 20 were too large by 0.17 eV on average (53% of the measured mean), as an offset and not a factor, and the other hybrids' were larger still. In GaN about 0.07 eV of that comes from how the measured ones are defined. Changes within a host were good to 28%, and those over 0.1 eV had the right sign in 96% of pairs. Ten phonon energies were 37% too low, largely as they leave out the ions beyond the cell.", "light": "Missed. All 16 energies were too low, by 0.45 eV on average (17%; DD-r²SCAN's missed by 12% and HISS's by 11%) and by up to 1.3 in ZnO, though changes over 0.2 eV within a host all had the right sign. Ten widths in GaN were within 11% on average, but their order was unreliable.", "cross_sections": "Missed badly. 30 of 44 got a value. The 16 that release under three times their relaxation energy were off by a median factor of 10, and by up to 10⁵. The other 14 were off by a median factor of about 6,000, and by up to 10¹⁰ or more, nearly all too low, as were all 7 at attractive centres.", "barriers": "Missed. The cross-sections' own had a value for only 11, which missed by 0.02 eV on average, or as much as their size. Of the 16 classical barriers on the curves, 8 were under 0.1 eV, and the rest were 0.12 to 2.3 eV. So a high barrier or a small cross-section here doesn't show that the real capture is slow."}, "known_error": "A random sample, of 69 levels of 25 defects, was repeated in HSE06 in a cell about twice as large, at one k-point. In gaps over 2 eV the levels moved by 0.3% of the gap on average, the relaxation energies by 1.5% of their mean and the barriers by 5% of theirs. In narrower gaps those were 1.3%, 7% and 27%, the last mostly in a few cases. Cross-sections typically moved under twofold, but at worst by over 10⁵ (in Ge). By the later, fuller set of those repeats, about one in nine distances between the minima, and one in seven Huang–Rhys factors, moved by 10% or more. Searching 26 crossings in all coordinates changed their barriers by about 20% of their mean, and lowered 5 by over 0.1 eV. In a small cell, VASP's HSE06 repeated 172 sums of the two relaxation energies to 0.3% of their mean in the wider gaps, and to 0.5% in the narrower. In one more it ended in another electronic state, and was 55% higher. A barrier that rests on an extended curve is rough. Searching 61 defects again, with three times the random moves, found a lower state at 7 of their 183 stable charges (4%).", "definitions": "Q is the mass-weighted distance along the straight line from the higher charge's minimum (x = 0) to the lower's (x = 1). A charge's relaxation energy is its energy at the other's structure above its own minimum. Its phonon energy is from the cell's curvature along Q about that minimum, and its Huang–Rhys factor counts the phonons in its relaxation. A barrier on the curves is the least classical energy at which the two states meet, with the carrier at its band's edge. Tunnelling or a crossing off the line can make a real activation energy far lower, and a repulsive centre's field adds to it. Marcus's is (released − λ)²/4λ, for the mean relaxation energy λ, where the two are within twofold. A capture is inverted if it releases more than the final charge's relaxation energy. Light's energies are vertical ones, between the level and that band's edge. They're given where they lie in the gap and both charges keep the carrier on the defect, and don't show that it glows. A width is at half height, for a Gaussian. It takes one vibration along the line for all those in the cell, and so is narrower than they would give wherever soft and stiff ones both take part. A cross-section is for direct capture by many phonons alone, into one final structure, and is the coefficient over √(3kT/m), with the density-of-states mass. It leaves out capture through excited or hydrogen-like states, other vibrations, Auger capture and light, so a real one can be far larger. The carrier is taken to be in its band, though many oxides trap holes by themselves. A host's atom between the sites, with an empty site beside it, has sometimes just swung aside by about 1 Å, with its bonds whole. A small v is a vacancy.", "notes_with_values_in_HSE06_unless_they_name_another_method": ["Some of these results are doubtful; see the notes after them."], "band_gap_eV": {"HSE06": 5.77, "DD-r²SCAN": 6.95, "HISS": 6.62, "r²SCAN": 4.99}, "level_above_valence_band_eV": {"HSE06": -0.04, "DD-r²SCAN": 0.26, "HISS": 0.2, "r²SCAN": -0.36}, "distance_between_the_minima_u½Å": {"HSE06": 1.77, "DD-r²SCAN": 1.92, "HISS": 2.14, "r²SCAN": 0.74}, "longest_move_of_an_atom_Å": {"HSE06": 0.11, "DD-r²SCAN": 0.13, "HISS": 0.14, "r²SCAN": 0.04}, "part_of_each_relaxation_energy_from_ions_beyond_the_cell_eV": 0.21, "states": [{"charge": 1, "net_spin_μB": 0, "structure_in_HSE06": "One C lies on a 3-fold site of N, with 2 Si at 1.84 Å and 1 Hf at 2.21 Å. One Hf lies 0.44 Å from a 4-fold site of Si, with 4 N at 1.97 to 2.49 Å and 1 C at 2.21 Å. Those two atoms are 2.21 Å apart.", "relaxation_energy_eV": {"HSE06": 0.45, "DD-r²SCAN": 0.53, "HISS": 0.65, "r²SCAN": 0.26}, "phonon_energy_meV": {"HSE06": 27, "DD-r²SCAN": 28, "HISS": 29, "r²SCAN": 28}, "Huang_Rhys_factor": {"HSE06": 11.0, "DD-r²SCAN": 13.0, "HISS": 17.0, "r²SCAN": 3.4}}, {"charge": 0, "net_spin_μB": 1, "structure_in_HSE06": "One C lies on a 3-fold site of N, with 2 Si at 1.79 Å and 1 Hf at 2.10 Å. One Hf lies 0.32 Å from a 4-fold site of Si, with 4 N at 1.98 to 2.66 Å and 1 C at 2.10 Å. Those two atoms are 2.10 Å apart.", "relaxation_energy_eV": {"HSE06": 0.57, "DD-r²SCAN": 0.66, "HISS": 0.77, "r²SCAN": 0.29}, "phonon_energy_meV": {"HSE06": 32, "DD-r²SCAN": 33, "HISS": 33, "r²SCAN": 36}, "Huang_Rhys_factor": {"HSE06": 13.0, "DD-r²SCAN": 15.0, "HISS": 18.0, "r²SCAN": 3.9}}], "electron_capture": {"reaction": "C_N–Hf_Si(+1) + e⁻ → C_N–Hf_Si(0)", "centre": "attractive", "energy_released_eV": {"HSE06": 5.81, "DD-r²SCAN": 6.69, "HISS": 6.43, "r²SCAN": 5.35}, "barrier_on_the_curves_eV": {"HSE06": "over 2.5", "DD-r²SCAN": "over 2.5", "HISS": "over 2.5", "r²SCAN": "over 2.5"}, "Marcus's_barrier_eV": {"HSE06": "over 2.5", "DD-r²SCAN": "over 2.5", "HISS": "over 2.5", "r²SCAN": "over 2.5"}, "emitted_light_eV": {"HSE06": 5.24, "DD-r²SCAN": 6.03, "HISS": 5.66}, "its_width_at_0_K_eV": {"HSE06": 0.47, "DD-r²SCAN": 0.49, "HISS": 0.5}, "doubts_on_the_cross_section": "In HSE06 the capture releases over three times its relaxation energy, where one vibration gives far too little, and other routes usually take over. An attractive centre often captures much faster through its hydrogen-like states.", "direct_multiphonon_cross_section_at_300_K_cm²": {"HSE06": "under 1e-24", "DD-r²SCAN": "under 1e-24", "HISS": "under 1e-24", "r²SCAN": "under 1e-24"}, "in_HSE06": {"coupling_eV_per_u½Å": 0.025, "coupling_taken_at": "C_N–Hf_Si(+1)", "Sommerfeld_factor_at_300_K": 14.0}}, "hole_capture": {"reaction": "C_N–Hf_Si(0) + h⁺ → C_N–Hf_Si(+1)", "centre": "neutral", "energy_released_eV": {"HSE06": -0.04, "DD-r²SCAN": 0.26, "HISS": 0.2, "r²SCAN": -0.36}, "barrier_on_the_curves_eV": {"DD-r²SCAN": 0.04, "HISS": 0.09}, "Marcus's_barrier_eV": {"HSE06": 0.15, "DD-r²SCAN": 0.05, "HISS": 0.09, "r²SCAN": 0.37}, "absorbed_light_that_frees_the_carrier_eV": {"HSE06": 0.53, "DD-r²SCAN": 0.92, "HISS": 0.97}, "direct_multiphonon_cross_section_at_300_K_cm²": {"HSE06": 3.6e-17, "DD-r²SCAN": 5.4e-15, "HISS": 8.8e-16}, "its_range_among_the_hybrids_in_decades": 2.2, "in_HSE06": {"coupling_eV_per_u½Å": 0.041, "coupling_taken_at": "C_N–Hf_Si(+1)", "Sommerfeld_factor_at_300_K": 1.0, "coefficient_at_300_K_cm³_per_s": 4.2e-10, "cross_section_cm²": {"150 K": 2.1e-18, "450 K": 1.1e-16}, "its_activation_energy_near_300_K_eV": 0.08}}, "agreement_between_methods": {"the_level_lies": {"outside the gap": "HSE06 and r²SCAN", "in the gap's lower half": "DD-r²SCAN and HISS"}, "the_lower_barrier_on_the_curves_is": {"the hole's": "HSE06, DD-r²SCAN, HISS and r²SCAN"}, "the_electron's_capture_is": {"inverted": "HSE06, DD-r²SCAN, HISS and r²SCAN"}, "the_hole's_capture_is": {"not inverted": "HSE06, DD-r²SCAN, HISS and r²SCAN"}, "range_of_λ_among_the_hybrids_as_percent_of_its_mean": 33}, "atoms_in_HSE06": {"orbital_that_takes_the_carrier": "By Löwdin's projections at x = 0.5 and one k-point, which can make like atoms differ, it has 56% on C1 (mostly p), and 5% on the half of the atoms that is furthest from the defect.", "bonds_and_near_distances_that_change_most_Å_from_+1_to_0": ["N4–Hf1 2.494 → 2.657", "C1–Hf1 2.211 → 2.101", "Si1–C1 1.835 → 1.790", "Si2–C1 1.836 → 1.790", "N5–Si3 1.748 → 1.729", "N6–Si4 1.747 → 1.729"], "columns": "atom | place at x = 0, in Å from the defect's middle | move to x = 1, in Å | moments at x = 0 and 1, in μB | Bader charges likewise", "nearest_atoms": ["C1 | -1.02 0.42 0.00 | 0.02 0.05 0.00 | 0.00 0.57 | -1.72 -2.08", "Hf1 | 1.02 -0.42 0.00 | -0.09 0.07 0.00 | 0.00 0.09 | 2.42 2.39", "Si1 | -1.84 0.93 1.56 | 0.02 0.00 -0.04 | 0.00 0.06 | 3.14 3.14", "Si2 | -1.84 0.92 -1.56 | 0.02 0.00 0.04 | 0.00 0.06 | 3.14 3.14", "N1 | 0.38 -2.28 0.00 | 0.01 0.03 0.00 | 0.00 0.01 | -2.20 -2.21", "N2 | 1.55 0.40 1.72 | 0.05 -0.06 0.02 | 0.00 0.01 | -2.17 -2.21", "N3 | 1.55 0.40 -1.72 | 0.05 -0.06 -0.02 | 0.00 0.01 | -2.17 -2.21", "N4 | 3.07 -1.85 0.00 | 0.04 -0.03 0.00 | 0.00 0.00 | -2.36 -2.38", "N5 | -1.96 2.64 -1.47 | -0.02 0.01 -0.01 | 0.00 0.02 | -2.36 -2.38", "N6 | -1.96 2.64 1.47 | -0.02 0.01 0.01 | 0.00 0.02 | -2.36 -2.38", "Si3 | -2.00 3.60 -2.93 | -0.01 0.00 0.00 | 0.00 0.00 | 3.19 3.19", "Si4 | -2.00 3.60 2.93 | -0.01 0.00 0.00 | 0.00 0.00 | 3.19 3.19"]}, "curves_in_HSE06": {"columns": "x | Q in u½Å | the cell's energy in eV above its own minimum, of C_N–Hf_Si(+1) | of C_N–Hf_Si(0). Brackets mark a point that the curve leaves out, as one charge's electrons are changing their state there or before it, and a dash one that wasn't obtained.", "points": ["-2.82 | -4.98 | 2.634 | 5.273", "-2.14 | -3.78 | 1.425 | 3.511", "-1.45 | -2.57 | 0.621 | 2.138", "-0.74 | -1.31 | 0.152 | 1.088", "0.00 | 0.00 | 0.000 | 0.368", "0.25 | 0.44 | 0.016 | 0.209", "0.50 | 0.88 | 0.064 | 0.094", "0.75 | 1.33 | 0.140 | 0.024", "1.00 | 1.77 | 0.244 | 0.000", "1.61 | 2.84 | (0.604) | 0.148", "2.21 | 3.91 | (1.115) | 0.613", "2.81 | 4.97 | (1.783) | 1.405", "3.45 | 6.09 | (2.721) | 2.510"]}, "host_crystal": {"primitive_cell_Å": ["0.0000 0.0000 -2.9061", "3.8027 -6.5865 0.0000", "-7.6055 0.0000 0.0000"], "supercell_matrix": [[0, 2, 1], [0, 1, -1], [-4, -1, 0]], "nearest_image_Å": 13.2, "means_over_directions_in_r²SCAN": {"optical_permittivity": 4.02, "static_permittivity": 7.75, "mean_longitudinal_optical_phonon_meV": 130}, "masses_of_one_band_and_valley_in_HSE06": {"electron": {"density_of_states": 0.71, "harmonic_mean": 0.47}, "hole": {"density_of_states": 1.0, "harmonic_mean": 0.96}}}, "notes_on_the_results": {"notes_with_values_in_HSE06_unless_they_name_another_method": ["This C_N–Hf_Si(+1) lies 1.30 eV above the lowest that was found at that charge, which lies on site 1 of N's 2 kinds (3 Si at a mean 1.73 Å in the crystal). The level between the two charges' lowest states, which needs a change of site, is at 1.26 eV from the valence band's edge.", "At its own structure C_N–Hf_Si(+1) has a lower electronic state than the one whose values are given: by 0.05 eV in DD-r²SCAN (net spin 0 μB) and 0.10 eV in r²SCAN (net spin 0 μB).", "At the other charge's structure C_N–Hf_Si(+1) has a lower electronic state than the one whose values are given: by 0.11 eV in HSE06 (net spin 0 μB), 0.16 eV in DD-r²SCAN (net spin 0 μB), 0.06 eV in HISS (net spin 0 μB) and 0.17 eV in r²SCAN (net spin 0 μB).", "In the search for starts this pair at +1 and 0 lay above its separated parts at every Fermi level, so there it isn't bound, and would last only while they can't move.", "In HSE06 and r²SCAN the level lies outside the gap, so one of the two charges would give up its carrier to a band."]}, "run_times": ["HSE06 relaxation and search for lower electronic states in our DFT code, 4 runs (168 atoms): 21 to 31 s each on one H100.", "HSE06 in our DFT code: both charges' relaxations, the points of both curves, and the searches for lower electronic states (168 atoms): 147 s on one H100.", "HSE06 relaxation of the perfect supercell, and band edges in the primitive cell, in our DFT code (168 atoms): 27 s on one H200.", "HSE06 electron–phonon couplings with the band edges in our DFT code (168 atoms): 102 s on one H100.", "DD-r²SCAN in our DFT code: both charges' relaxations, the points of both curves, and the searches for lower electronic states (168 atoms): 361 s on one H100.", "DD-r²SCAN relaxation of the perfect supercell, and band edges in the primitive cell, in our DFT code (168 atoms): 17 s on one H200.", "HISS in our DFT code: both charges' relaxations, the points of both curves, and the searches for lower electronic states (168 atoms): 233 s on one H100.", "HISS relaxation of the perfect supercell, and band edges in the primitive cell, in our DFT code (168 atoms): 37 s on one H200.", "r²SCAN in our DFT code: both charges' relaxations, the points of both curves, and the searches for lower electronic states (168 atoms): 944 s on 32 vCPUs (AMD EPYC 9755).", "r²SCAN relaxation of the perfect supercell, and band edges in the primitive cell, in our DFT code (168 atoms): 12 s on 32 vCPUs (AMD EPYC)."]}